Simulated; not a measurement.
{"formula": "Sn2SiSe4", "space_group": "Cm", "property": "relaxed structure and formation energy", "method": {"name": "r²SCAN+rVV10", "program": "dft"}, "notes": ["A learned potential took the relaxation's first steps, and DFT finished it. No distortion of lower symmetry was looked for, except any that an order of spins or orbitals brings, so the crystal may be unstable against one.", "The values with spin–orbit coupling rest on a further run, with no atom moved. All the others leave it out.", "The hull is built from a list of measured and predicted phases of these elements, in the same method. Most of those were relaxed by a learned potential and then loosely by DFT, which in a few left the potential's cell as it was.", "A label such as Se1 counts that element's sites, in the structure's order.", "The formation energy is relative to grey Sn, diamond Si and trigonal Se."], "caution": "Some of these results are doubtful; see the notes after them.", "structure": {"cell": {"a": 9.694, "b": 7.679, "c": 6.364, "beta": 119.41}, "sites": [["Sn", "4b", 0, 0.2265, 0], ["Si", "2a", 0.3658, 0, 0.4636], ["Se", "2a", 0.3407, 0, 0.0827], ["Se", "2a", 0.6084, 0, 0.8192], ["Se", "4b", 0.257, 0.2567, 0.4721]], "relaxed_in": "r²SCAN+rVV10", "before_relaxation": {"source": "a calculated one from the Alexandria database", "space_group": "Cm", "cell": {"a": 10.067, "b": 7.801, "c": 6.473, "beta": 119.93}, "sites": [["Sn", "4b", 0, 0.2298, 0], ["Si", "2a", 0.3625, 0, 0.4596], ["Se", "2a", 0.3431, 0, 0.0845], ["Se", "2a", 0.601, 0, 0.8138], ["Se", "4b", 0.2571, 0.2551, 0.4683]]}}, "values": {"formation_energy_eV_per_atom": -0.408, "energy_above_hull_meV_per_atom": 81, "cohesive_energy_eV_per_atom": 3.63, "band_gap_eV": 0.53, "gap_is_direct": false, "least_direct_gap_eV": 0.84, "density_g_per_cm3": 4.68, "volume_Å3_per_atom": 29.48, "magnetic_order": "none", "formation_energy_with_spin_orbit_eV_per_atom": -0.402, "band_gap_with_spin_orbit_eV": 0.45, "least_direct_gap_with_spin_orbit_eV": 0.82, "dimensions_of_bonding": 3, "is_polar": true, "nearest_neighbours_Å": {"Si–Se": 2.25, "Sn–Se": 2.81}, "neighbours": {"Sn": "4 Se at 2.81 to 3.01 Å and 1 Sn at 3.48 Å [SnSe₄, all to one side, with angles of 76 to 170°; 1 more Se at 3.54 Å]", "Si": "4 Se (2 at 2.25, 1 at 2.31 and 1 at 2.33 Å) [SiSe₄ tetrahedron, angles 102 to 124°]", "Se1": "1 Si at 2.31 Å and 2 Sn at 2.81 Å", "Se2": "1 Si at 2.33 Å and 2 Sn at 2.83 Å", "Se3": "1 Si at 2.25 Å and 2 Sn at 2.82 and 3.01 Å"}, "shortest_distances_of_other_pairs_Å": {"Sn–Si": 3.66}, "lowest_mixture_of_other_formulas": [{"formula": "SnSe", "space_group": "Pnma", "share_of_atoms": 0.571, "formation_energy_eV_per_atom": -0.478, "structure_is_from": "the Materials Project"}, {"formula": "SiSe2", "space_group": "P2_1/c", "share_of_atoms": 0.429, "formation_energy_eV_per_atom": -0.504, "structure_is_by_analogy": true}], "energy_above_that_mixture_meV_per_atom": 81}, "notes_on_the_results": {"notes": ["With a gap as narrow as this crystal's, r²SCAN+rVV10 can put the wrong valley lowest, as it does in Ge.", "Through its 4 Se, Sn shares edges with 1 Sn and 1 Si, and corners with 2 Sn (Sn–Se–Sn 172°) and 2 Si. Through its 4 Se, Si shares edges with 2 Sn, and corners with 4 Sn.", "Another structure of this formula, one built by analogy with a form of Pb₂SiSe₄, in space group P2_1/c, lies 77 meV per atom below the crystal. That structure has a formation energy of −0.486 eV per atom and 28.2 Å³ per atom, and is listed with 28 atoms in its primitive cell. On its own mesh of k-points, that structure's gap is 1.5 eV in r²SCAN+rVV10.", "The SiSe₂ in the mixture lies 15 meV per atom below a measured form, which is in space group Ibam (COD 2107125).", "No moments survive from a start with parallel spins.", "The band gap is indirect, from Γ to a point near k = (1.04, 0, −0.08). The least direct gap lies at the zone-boundary point k = (1, 0, −0.5). Here k is in the reciprocal axes of the conventional cell.", "At its size, the gap in r²SCAN+rVV10 is typically 20 to 40% too narrow, by our tests, and can be under half the real one."], "on_the_method": {"known_error": "On compounds with a large volume per atom in our tests, it missed measured formation enthalpies by 0.06 eV per atom and volumes by 1.7% on average. Its competing phases and elements may have used any of our builds. Put on one zero, their energies agreed within 0.13 meV per atom in nine of ten, but about one magnetic run in fifty ended in another state."}}, "run_times": {"relaxation_and_ground_state": ["The learned potential PET-MAD, first guess at the structure, which DFT may not use (7 atoms): 16 s on 4 vCPUs (Intel Xeon).", "r²SCAN+rVV10 single point, 3 runs (7 atoms): from 13 s (60 k-points) to 24 s (180 k-points) on 4 vCPUs (Intel Xeon), summing to 53 s.", "r²SCAN+rVV10 relaxation (7 atoms, 80 k-points, 7 steps): 16 s on 16 vCPUs (Intel Xeon).", "r²SCAN+rVV10 single point with band energies, 2 runs (7 atoms, 5×5×5 k-mesh): 12 s (bands at 194 k-points) and 13 s (bands at 70 k-points) on 16 vCPUs (Intel Xeon).", "r²SCAN+rVV10 single point with band energies (7 atoms, 5×5×5 k-mesh, bands at 15 k-points): 21 s on 4 vCPUs (Intel Xeon).", "r²SCAN+rVV10+SOC single point with band energies (7 atoms, 60 k-points, bands at 10 k-points): 14 s on 16 vCPUs (Intel Xeon).", "Together these used 21 vCPU-minutes."]}}